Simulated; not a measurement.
{"material": "amorphous Si₀.₆Ge₀.₄O₂ on monolayer MoS₂", "family": "amorphous insulators on monolayer channels", "design": {"channel": "MoS2", "host": "Si", "guest": "Ge", "share": 0.4, "nitrogen": 0}, "what": "one periodic stack of amorphous Si₀.₆Ge₀.₄O₂ and monolayer MoS₂, with two interfaces", "formula": "Mo12Ge17H8O88S24Si25", "method": "A stack is periodic, with one perfect trigonal prismatic sheet of 12 formula units between the two faces of a film of the insulator. The film was melted and quenched alone by the learned potential PET-MAD, with every mass set to 25 u, and four hydrogens on each face, which extra anions balance (two H₂O in an oxide). Restraints kept it within 21 Å, the anions apart, and each hydrogen on an anion near its face. That potential, with D3's dispersion, laid the sheet on the film and set the stack's height. Then r²SCAN+rVV10 relaxed its atoms for up to about eight steps at Γ, and r²SCAN at one other k-point lined up the sheet and the film's middle by the potentials at their atoms. The insulator's edges are medians over 6 cells of the glass alone, which PET-MAD quenched and r²SCAN relaxed. They are from PBE0 with 1/ε∞ of exact exchange, in one snapshot of PET-MAD's zero-point and 300 K vibrations. The sheet is cut from the 2H crystal, as r²SCAN+rVV10 relaxes that. Its edges are the free sheet's in HSE06, each moved as spin–orbit coupling moves r²SCAN's. The code is our DFT code, but for the crystal, the spin–orbit shifts and the glass's ε∞, which are VASP's.", "check_against_measurements": {"summary": "This method failed its check, against 20 barriers for holes by photoemission on MoS₂ and WS₂ of one or more layers. A change of insulator was 1.31 eV off (root mean square), where 0.5 was allowed and predicting no change gives 1.28. The values were 1.0 eV off, and the worst, one each of TiO₂ and ZnO, 2.5 eV. Three changes of channel on silica were 0.95 eV off, against 0.57. Six conduction edges by internal photoemission were from 0.4 eV too low to 1.4 eV too high. These figures are from before hydrogen was tethered to the anions in the melt. The channel's gap, which the barrier for electrons subtracts, is unchecked, as are the density, the permittivity and the bonds.", "properties": {}}, "caveats": ["The barriers rest on the dipoles of the film's faces, which the potential and the assumed amount of hydrogen set, and the standard errors leave that out. The potential feels no long-range field, and nothing keeps a film unpolarised. So a stack's barriers are for the film's middle, between faces whose own can differ by 2 eV. An insulator that is grown on a sheet may meet it quite differently, and its screening of the sheet's gap isn't included.", "A stack has a gap if r²SCAN gives it over 0.3 eV at its one k-point. The others are averaged in, and the mean is unsound if they are the majority.", "By our own rule, a cell is partly crystallised if its cations' strongest Bragg peak is over half a perfect crystal's. Glassy ones have 0.15 to 0.4 of it, and some lie between.", "The hybrid's gaps of these glasses can miss those of real films by about 2 eV either way. Silica's is 9.9 eV against a measured 8.9 (Afanas'ev and Stesmans, 2000).", "The quick quench leaves defects in some films, such as molecules of water, or silicon with under four anions."], "against_photoemission": "This very pair wasn't compared. In the check's SiO₂ on monolayer MoS₂, the insulator's conduction edge over the channel's valence edge is 1.41 eV above one group's measured value. In the check's SiO₂ on multilayer MoS₂, the insulator's conduction edge over the channel's valence edge is 0.97 eV above one group's measured value. This design may miss by another amount.", "this_stack": {"electron_barrier_ev": 1.15, "hole_barrier_ev": 5.303, "r2scan_gap_at_one_k_point_ev": 1.774}, "mean_of_all_stacks": {"electron_barrier_ev": 2.723, "hole_barrier_ev": 3.731, "percent_with_a_gap": 62.5}, "partly_crystallised": false, "strongest_bragg_peak_of_the_cations": 0.182, "closest_pair_across_without_hydrogen": {"atoms": "S–O", "angstrom": 2.92}, "hydrogens_on_no_anion": 0, "oxygens_with_two_or_more_hydrogens": 0, "silicons_with_under_four_anions": 0, "quench_ps": 14.1, "structure_from_learned_potential": {"lattice_angstrom": [[11.0, 0.0, 0.0], [-5.5, 9.526, 0.0], [0.0, 0.0, 28.042]], "sites_fractional": [["Mo", 0.1609, 0.6647, 0.0539], ["S", 0.8283, 0.3324, 0.9978], ["S", 0.8283, 0.3333, 0.1082], ["Mo", 0.327, 0.9982, 0.054], ["S", 0.9954, 0.6656, 0.9981], ["S", 0.9942, 0.6655, 0.109], ["Mo", 0.1612, 0.1661, 0.0537], ["S", 0.8274, 0.8311, 0.998], ["S", 0.8273, 0.8323, 0.109], ["Mo", 0.328, 0.4985, 0.0538], ["S", 0.9951, 0.1657, 0.998], ["S", 0.9938, 0.1657, 0.1088], ["Mo", 0.4941, 0.8308, 0.0533], ["S", 0.1623, 0.4997, 0.9982], ["S", 0.1612, 0.4988, 0.1093], ["Mo", 0.4925, 0.3311, 0.054], ["S", 0.161, 0.999, 0.9984], ["S", 0.1601, 0.999, 0.1092], ["Mo", 0.6607, 0.6654, 0.0536], ["S", 0.3274, 0.3321, 0.9984], ["S", 0.3268, 0.3321, 0.1094], ["Mo", 0.8275, 0.9983, 0.0533], ["S", 0.4944, 0.6643, 0.998], ["S", 0.4948, 0.6656, 0.1092], ["Mo", 0.6605, 0.1655, 0.0531], ["S", 0.3263, 0.8306, 0.9987], ["S", 0.3281, 0.8317, 0.1092], ["Mo", 0.8281, 0.499, 0.0533], ["S", 0.492, 0.165, 0.9986], ["S", 0.4947, 0.1655, 0.1092], ["Mo", 0.9939, 0.8316, 0.0536], ["S", 0.6593, 0.4978, 0.9988], ["S", 0.6609, 0.4988, 0.1088], ["Mo", 0.9953, 0.3328, 0.0534], ["S", 0.6604, 0.9983, 0.9976], ["S", 0.6604, 0.9987, 0.1081], ["O", 0.3773, 0.8543, 0.8076], ["O", 0.2016, 0.2694, 0.6073], ["Ge", 0.0684, 0.7705, 0.8516], ["O", 0.9905, 0.0605, 0.3912], ["Si", 0.4628, 0.4286, 0.4905], ["O", 0.4176, 0.6505, 0.781], ["O", 0.5065, 0.2868, 0.2915], ["O", 0.0369, 0.7274, 0.7913], ["O", 0.2183, 0.6887, 0.7379], ["O", 0.4067, 0.9509, 0.8957], ["Si", 0.8122, 0.7012, 0.3154], ["O", 0.9357, 0.2363, 0.4249], ["O", 0.0516, 0.2935, 0.5262], ["O", 0.3184, 0.709, 0.4599], ["Ge", 0.9176, 0.3226, 0.5452], ["Ge", 0.7865, 0.8462, 0.7846], ["O", 0.0403, 0.724, 0.6065], ["O", 0.7047, 0.0562, 0.6706], ["Si", 0.3737, 0.7635, 0.7612], ["O", 0.2148, 0.3004, 0.414], ["O", 0.4554, 0.1337, 0.6979], ["Ge", 0.0689, 0.9675, 0.4137], ["O", 0.7774, 0.3062, 0.8259], ["Ge", 0.7466, 0.4892, 0.3864], ["O", 0.306, 0.5335, 0.565], ["O", 0.6079, 0.6307, 0.6045], ["O", 0.46, 0.3351, 0.4457], ["Si", 0.806, 0.3845, 0.7749], ["O", 0.6261, 0.4308, 0.6948], ["O", 0.0187, 0.0712, 0.2855], ["O", 0.9418, 0.8063, 0.2806], ["O", 0.7095, 0.1812, 0.196], ["O", 0.9867, 0.4906, 0.5686], ["Si", 0.0564, 0.6493, 0.7458], ["O", 0.7406, 0.9542, 0.7526], ["Si", 0.3347, 0.3381, 0.6432], ["Ge", 0.4929, 0.7387, 0.465], ["Ge", 0.6449, 0.5224, 0.7483], ["O", 0.8655, 0.2048, 0.2711], ["O", 0.0984, 0.9046, 0.3605], ["O", 0.9412, 0.6696, 0.5192], ["Si", 0.8937, 0.3494, 0.4418], ["O", 0.7913, 0.3601, 0.4023], ["Si", 0.6101, 0.2733, 0.6926], ["Si", 0.7046, 0.1421, 0.6234], ["O", 0.7388, 0.7045, 0.7445], ["Ge", 0.0833, 0.9626, 0.3032], ["O", 0.955, 0.8508, 0.4554], ["O", 0.7987, 0.5809, 0.4413], ["O", 0.4124, 0.7787, 0.3121], ["O", 0.3454, 0.1895, 0.3643], ["Si", 0.5301, 0.9452, 0.3153], ["Si", 0.4216, 0.3489, 0.8231], ["O", 0.9611, 0.9658, 0.8006], ["Si", 0.6128, 0.484, 0.5853], ["O", 0.225, 0.0805, 0.4437], ["O", 0.8635, 0.604, 0.3432], ["O", 0.669, 0.2606, 0.6412], ["O", 0.7741, 0.529, 0.5939], ["O", 0.1801, 0.7116, 0.873], ["O", 0.6386, 0.1887, 0.9039], ["O", 0.4746, 0.4232, 0.7708], ["Ge", 0.4176, 0.611, 0.6125], ["Si", 0.9473, 0.7011, 0.4623], ["O", 0.0014, 0.6992, 0.6996], ["O", 0.2097, 0.0102, 0.7549], ["Si", 0.9337, 0.6026, 0.5704], ["O", 0.4287, 0.7246, 0.8785], ["Ge", 0.5144, 0.457, 0.3025], ["O", 0.0465, 0.4878, 0.4524], ["O", 0.816, 0.301, 0.4947], ["O", 0.4763, 0.3629, 0.6141], ["O", 0.4939, 0.6981, 0.3939], ["Si", 0.7459, 0.0945, 0.2353], ["O", 0.6025, 0.9926, 0.2638], ["Ge", 0.4931, 0.6517, 0.8369], ["O", 0.1484, 0.3515, 0.2421], ["Ge", 0.673, 0.8423, 0.385], ["O", 0.4427, 0.4814, 0.8566], ["O", 0.3133, 0.3195, 0.5152], ["O", 0.1637, 0.9518, 0.6593], ["O", 0.4213, 0.4304, 0.2455], ["Ge", 0.3627, 0.6309, 0.3484], ["O", 0.4657, 0.0442, 0.3302], ["O", 0.5848, 0.4567, 0.5295], ["Si", 0.3966, 0.141, 0.317], ["O", 0.6769, 0.7646, 0.8341], ["O", 0.0645, 0.3012, 0.3424], ["O", 0.6532, 0.7985, 0.6745], ["Si", 0.665, 0.3051, 0.8649], ["O", 0.5896, 0.0364, 0.5848], ["Si", 0.1721, 0.6342, 0.4303], ["O", 0.7079, 0.2699, 0.7354], ["Si", 0.7332, 0.7928, 0.6275], ["O", 0.2551, 0.2262, 0.8197], ["O", 0.6724, 0.6107, 0.2839], ["O", 0.0926, 0.7264, 0.4361], ["O", 0.7256, 0.8929, 0.5868], ["Ge", 0.2773, 0.0796, 0.6997], ["Ge", 0.2104, 0.3506, 0.5528], ["Ge", 0.0346, 0.2378, 0.2842], ["O", 0.4835, 0.8625, 0.7207], ["O", 0.2855, 0.2396, 0.6893], ["O", 0.6706, 0.8664, 0.4468], ["Si", 0.317, 0.231, 0.4165], ["O", 0.8518, 0.2156, 0.5954], ["O", 0.9647, 0.479, 0.7545], ["O", 0.3776, 0.4934, 0.3261], ["O", 0.8823, 0.8107, 0.6414], ["Si", 0.5757, 0.887, 0.5722], ["O", 0.9191, 0.7248, 0.8835], ["O", 0.5161, 0.2818, 0.8417], ["O", 0.5857, 0.4593, 0.3653], ["O", 0.7978, 0.0022, 0.205], ["O", 0.2076, 0.6025, 0.3765], ["Si", 0.0233, 0.7978, 0.6535], ["O", 0.7803, 0.7923, 0.3563], ["Si", 0.0538, 0.2289, 0.3932], ["Ge", 0.146, 0.0461, 0.8067], ["O", 0.3682, 0.4962, 0.6602], ["O", 0.7418, 0.4568, 0.8923], ["O", 0.4596, 0.7823, 0.613], ["O", 0.2578, 0.045, 0.2834], ["Si", 0.645, 0.9206, 0.705], ["O", 0.7522, 0.4947, 0.7863], ["O", 0.6527, 0.9671, 0.3534], ["O", 0.5208, 0.8251, 0.5215], ["O", 0.4806, 0.578, 0.479], ["Si", 0.3484, 0.8089, 0.8637], ["O", 0.1708, 0.9566, 0.854], ["H", 0.2491, 0.3799, 0.247], ["H", 0.8339, 0.9535, 0.2235], ["H", 0.6992, 0.2559, 0.2094], ["H", 0.4343, 0.3631, 0.2276], ["H", 0.7082, 0.4565, 0.9242], ["H", 0.5601, 0.0927, 0.9005], ["H", 0.3474, 0.9926, 0.8923], ["H", 0.851, 0.623, 0.8829]]}, "structure_after_r2scan": {"lattice_angstrom": [[11.0, 0.0, 0.0], [-5.5, 9.526, 0.0], [0.0, 0.0, 28.042]], "sites_fractional": [["Mo", 0.1479, 0.6592, 0.0533], ["S", 0.816, 0.3271, 0.997], ["S", 0.8161, 0.3281, 0.1077], ["Mo", 0.3144, 0.9927, 0.0534], ["S", 0.9826, 0.6603, 0.9971], ["S", 0.981, 0.6598, 0.1087], ["Mo", 0.1481, 0.1598, 0.0528], ["S", 0.8149, 0.8267, 0.997], ["S", 0.8149, 0.8272, 0.1085], ["Mo", 0.3153, 0.4934, 0.053], ["S", 0.9819, 0.16, 0.997], ["S", 0.9813, 0.16, 0.1084], ["Mo", 0.4816, 0.8265, 0.0528], ["S", 0.1492, 0.4939, 0.9972], ["S", 0.1483, 0.4925, 0.1088], ["Mo", 0.4806, 0.3258, 0.0532], ["S", 0.1485, 0.9929, 0.9972], ["S", 0.1474, 0.993, 0.1087], ["Mo", 0.6484, 0.6607, 0.0528], ["S", 0.3148, 0.3265, 0.9973], ["S", 0.3143, 0.3262, 0.1088], ["Mo", 0.8148, 0.9934, 0.0526], ["S", 0.4816, 0.6599, 0.9972], ["S", 0.4821, 0.6604, 0.1087], ["Mo", 0.6484, 0.1604, 0.0526], ["S", 0.3134, 0.8251, 0.998], ["S", 0.3151, 0.826, 0.109], ["Mo", 0.8157, 0.4938, 0.0526], ["S", 0.4796, 0.159, 0.9978], ["S", 0.4821, 0.1598, 0.1089], ["Mo", 0.9813, 0.8265, 0.0528], ["S", 0.6472, 0.4927, 0.9976], ["S", 0.6486, 0.4935, 0.1084], ["Mo", 0.9823, 0.3269, 0.0526], ["S", 0.6478, 0.9933, 0.9968], ["S", 0.6481, 0.9936, 0.1079], ["O", 0.3806, 0.8609, 0.8073], ["O", 0.2054, 0.2751, 0.6082], ["Ge", 0.0682, 0.7751, 0.8516], ["O", 0.993, 0.057, 0.3921], ["Si", 0.467, 0.4255, 0.4908], ["O", 0.4219, 0.6577, 0.78], ["O", 0.5143, 0.2821, 0.2932], ["O", 0.0398, 0.736, 0.7908], ["O", 0.2205, 0.6947, 0.7379], ["O", 0.4086, 0.9546, 0.8961], ["Si", 0.8176, 0.6982, 0.3158], ["O", 0.941, 0.2331, 0.4273], ["O", 0.0572, 0.2967, 0.5271], ["O", 0.3234, 0.7057, 0.4605], ["Ge", 0.9229, 0.3254, 0.5457], ["Ge", 0.7893, 0.8515, 0.7838], ["O", 0.0442, 0.7282, 0.6068], ["O", 0.705, 0.0596, 0.67], ["Si", 0.3761, 0.7697, 0.7611], ["O", 0.2181, 0.2968, 0.4151], ["O", 0.4594, 0.1396, 0.6968], ["Ge", 0.0731, 0.9649, 0.4137], ["O", 0.7782, 0.313, 0.8257], ["Ge", 0.753, 0.4862, 0.3865], ["O", 0.314, 0.5363, 0.5639], ["O", 0.6128, 0.6356, 0.6037], ["O", 0.4633, 0.3305, 0.4464], ["Si", 0.8083, 0.391, 0.775], ["O", 0.6298, 0.4368, 0.6938], ["O", 0.0256, 0.0707, 0.2866], ["O", 0.9465, 0.8037, 0.2809], ["O", 0.7098, 0.1814, 0.1981], ["O", 0.9899, 0.4917, 0.5703], ["Si", 0.0588, 0.6554, 0.7461], ["O", 0.7417, 0.9584, 0.7517], ["Si", 0.3387, 0.3447, 0.6439], ["Ge", 0.4982, 0.7357, 0.4645], ["Ge", 0.6476, 0.5285, 0.7474], ["O", 0.8658, 0.1984, 0.2733], ["O", 0.1023, 0.9018, 0.3608], ["O", 0.9461, 0.6691, 0.5193], ["Si", 0.8994, 0.3479, 0.4424], ["O", 0.7989, 0.3579, 0.4022], ["Si", 0.6141, 0.2795, 0.6918], ["Si", 0.7061, 0.1451, 0.6226], ["O", 0.7429, 0.7107, 0.7432], ["Ge", 0.0881, 0.9602, 0.3033], ["O", 0.9592, 0.8479, 0.4553], ["O", 0.8045, 0.5767, 0.4417], ["O", 0.4175, 0.7742, 0.3132], ["O", 0.3464, 0.186, 0.3643], ["Si", 0.5339, 0.9414, 0.3163], ["Si", 0.423, 0.3544, 0.8218], ["O", 0.9648, 0.9737, 0.7976], ["Si", 0.6174, 0.4878, 0.5853], ["O", 0.2289, 0.0769, 0.444], ["O", 0.8703, 0.6023, 0.3439], ["O", 0.6712, 0.2646, 0.6401], ["O", 0.7787, 0.5335, 0.5946], ["O", 0.181, 0.7166, 0.8717], ["O", 0.6382, 0.1931, 0.9031], ["O", 0.477, 0.4284, 0.7693], ["Ge", 0.4233, 0.6158, 0.6116], ["Si", 0.9524, 0.6988, 0.4623], ["O", 0.0031, 0.7031, 0.6996], ["O", 0.2178, 0.0172, 0.7554], ["Si", 0.9384, 0.6051, 0.571], ["O", 0.4303, 0.7299, 0.8774], ["Ge", 0.519, 0.4511, 0.3037], ["O", 0.0519, 0.4861, 0.4534], ["O", 0.8211, 0.3031, 0.4954], ["O", 0.4799, 0.3692, 0.6144], ["O", 0.4996, 0.696, 0.3946], ["Si", 0.7469, 0.0933, 0.236], ["O", 0.6039, 0.9895, 0.2647], ["Ge", 0.4953, 0.6578, 0.8362], ["O", 0.15, 0.3529, 0.2445], ["Ge", 0.6793, 0.8399, 0.3854], ["O", 0.4442, 0.487, 0.8549], ["O", 0.3183, 0.317, 0.5162], ["O", 0.1657, 0.9566, 0.66], ["O", 0.4231, 0.4235, 0.2477], ["Ge", 0.3673, 0.6263, 0.3492], ["O", 0.4674, 0.0379, 0.3325], ["O", 0.5901, 0.4562, 0.5297], ["Si", 0.401, 0.1363, 0.3179], ["O", 0.6791, 0.7698, 0.8329], ["O", 0.0663, 0.2981, 0.3438], ["O", 0.6547, 0.8022, 0.6739], ["Si", 0.6647, 0.3104, 0.8648], ["O", 0.593, 0.0401, 0.5834], ["Si", 0.1775, 0.6318, 0.4308], ["O", 0.712, 0.2775, 0.7347], ["Si", 0.737, 0.7978, 0.6273], ["O", 0.2569, 0.2318, 0.8184], ["O", 0.6766, 0.6054, 0.2851], ["O", 0.098, 0.7241, 0.4365], ["O", 0.7302, 0.8985, 0.5868], ["Ge", 0.2813, 0.0852, 0.6998], ["Ge", 0.2168, 0.3528, 0.5529], ["Ge", 0.0358, 0.2348, 0.2854], ["O", 0.4844, 0.8673, 0.7199], ["O", 0.29, 0.2457, 0.6898], ["O", 0.6773, 0.8627, 0.4472], ["Si", 0.3205, 0.2276, 0.4168], ["O", 0.8549, 0.2179, 0.5956], ["O", 0.968, 0.4856, 0.7553], ["O", 0.3838, 0.4885, 0.3285], ["O", 0.8856, 0.8152, 0.6415], ["Si", 0.5797, 0.8906, 0.5712], ["O", 0.9163, 0.729, 0.8816], ["O", 0.5177, 0.2875, 0.84], ["O", 0.591, 0.4545, 0.3664], ["O", 0.7989, 0.0039, 0.2046], ["O", 0.2123, 0.5983, 0.3773], ["Si", 0.0265, 0.8023, 0.6536], ["O", 0.7864, 0.7892, 0.357], ["Si", 0.057, 0.2256, 0.3943], ["Ge", 0.1486, 0.0512, 0.8064], ["O", 0.3736, 0.5037, 0.6602], ["O", 0.7397, 0.4622, 0.892], ["O", 0.4635, 0.7866, 0.6122], ["O", 0.2629, 0.0407, 0.2839], ["Si", 0.6456, 0.9241, 0.7044], ["O", 0.7554, 0.5023, 0.7855], ["O", 0.6575, 0.9639, 0.3542], ["O", 0.5267, 0.8239, 0.521], ["O", 0.4839, 0.5746, 0.4796], ["Si", 0.3496, 0.8143, 0.8635], ["O", 0.1694, 0.9611, 0.8539], ["H", 0.2497, 0.3775, 0.2481], ["H", 0.8358, 0.9531, 0.2214], ["H", 0.6963, 0.2544, 0.2112], ["H", 0.4395, 0.3621, 0.2277], ["H", 0.705, 0.4625, 0.9239], ["H", 0.5595, 0.0971, 0.9009], ["H", 0.3447, 0.9906, 0.8994], ["H", 0.8504, 0.6265, 0.883]]}, "definitions": "The barrier for holes is the channel's valence edge less the insulator's, and that for electrons is the insulator's conduction edge less the channel's. By our own rule, the glass's valence edge passes over one filled level for every 20 anions, which in oxides usually puts it 0.2 to 0.7 eV under the highest, and with nitrogen can put it further. Its conduction edge passes over up to as many empty levels that are spread over fewer than ten atoms.", "run_times": ["r²SCAN and HSE06 on the channel in our DFT code, 2 runs (3 to 12 atoms): 8 to 30 s each on 16 vCPUs (AMD EPYC, Intel Xeon).", "melt, quench and vibrations of the glass with PET-MAD, 6 runs (114 atoms): 1,279 to 2,424 s each on 4 vCPUs (AMD EPYC, Intel Xeon).", "r²SCAN relaxation of the glass in our DFT code, 6 runs (114 atoms): 92 to 279 s each on 16 vCPUs (AMD EPYC, Intel Xeon).", "levels of the glass in our DFT code, once with HSE06 and twice with dielectric-dependent PBE0, 6 runs (114 atoms): 265 to 495 s each on 16 vCPUs (AMD EPYC, Intel Xeon).", "melt and quench of the film with PET-MAD, 16 runs (138 atoms): 881 to 2,428 s each on 4 vCPUs (AMD EPYC, Intel Xeon).", "relaxation of the sheet on the film with PET-MAD and D3, 16 runs (174 atoms): 375 to 649 s each on 4 vCPUs (AMD EPYC, Intel Xeon).", "r²SCAN+rVV10 relaxation of the stack in our DFT code, 16 runs (174 atoms): 62 to 186 s each on 16 vCPUs (AMD EPYC, Intel Xeon)."]}